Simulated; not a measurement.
{"property": "capture of carriers at a defect's level", "host": "bixbyite In₂O₃", "formula": "In2O3", "space_group": "Ia-3", "defect": "N on a site of O next to N on a site of O", "symbol": "N_O–N_O", "level": "(+2/+1)", "series": ["Capture at the levels of N_O–N_O in bixbyite In₂O₃", "Capture at the (+2/+1) level of N_O in bixbyite In₂O₃, alone and with a neighbouring defect"], "method": "Every value is calculated by DFT, and not measured, in our plane-wave PAW DFT code. Each is under its method's name: the screened hybrid HSE06; DD-r²SCAN, which is r²SCAN with a share of 1/ε∞ = 0.232 of unscreened exact exchange; the middle-range hybrid HISS; or plain r²SCAN, whose gap is too narrow. The cell has 160 sites, on r²SCAN's lattice, with one mean-value k-point and smooth cutoffs centred on 510 eV (HSE06 and HISS) and 540 eV (DD-r²SCAN and r²SCAN). Each charge's start came from a search of many sites, shapes and spins in r²SCAN and HSE06, on an earlier build. HSE06 relaxed those starts. To find two states that a downhill path joins, one charge's structure is then given the other charge and relaxed. Each method relaxed both states at those spins, and followed each along the line through the minima, with closed shells kept unpolarised. Lower electronic states were searched for at both minima's structures, and not at the other points. The points take a looser SCF tolerance than the default, which moved a test's energy by under 0.2 meV. Where the carrier leaves its orbital on the defect, the difference of the two curves is extended as a straight line. Levels have Kumagai and Oba's correction (Phys. Rev. B 89, 195205), and count from that method's own band edges. The ions beyond the cell are added, as a second vibration that a point charge displaces, to the relaxation energies, Huang–Rhys factors, light, barriers and cross-sections. Cross-sections follow Alkauskas, Yan and Van de Walle (Phys. Rev. B 90, 075202), on each method's anharmonic curves. All take HSE06's electron–phonon coupling with the bands within 26 meV of the edge, uncorrected for the cell's charge, and a point charge's Sommerfeld factor at HSE06's harmonic mean mass. That analysis is by our own code. There is no spin–orbit coupling, dispersion term, vibrational entropy or narrowing of the gap by vibrations.", "lab_check": {"result": "This kind missed most of the marks that were set before it was compared with measurements. Only its levels passed. The figures are HSE06's, mostly for Si, Ge and GaN, and no gate oxide or silicon nitride was checked.", "levels": "Passed in HSE06 and DD-r²SCAN, and missed in the other two. 55 of 57 were found, and missed by 0.13 eV on average (10% of the gap), and by up to 0.67. DD-r²SCAN's missed by 0.13, HISS's by 0.18 and r²SCAN's by 0.28. Differences within a host missed by 0.14 eV, which is 90% of their mean size, though those over 0.2 eV had the right sign in 93% of pairs. The only three in oxides (Ga₂O₃ and ZnO) were all about 0.4 eV too shallow (34 to 71% of their depth). HSE06's gaps of GaN and AlN are 8% too narrow, and the other hybrids' 5 to 16% too wide. Oxides' gaps may be further off.", "relaxation_energies": "Missed. 20 were too large by 0.17 eV on average (53% of the measured mean), as an offset and not a factor, and the other hybrids' were larger still. In GaN about 0.07 eV of that comes from how the measured ones are defined. Changes within a host were good to 28%, and those over 0.1 eV had the right sign in 96% of pairs. Ten phonon energies were 37% too low, largely as they leave out the ions beyond the cell.", "light": "Missed. All 16 energies were too low, by 0.45 eV on average (17%; DD-r²SCAN's missed by 12% and HISS's by 11%) and by up to 1.3 in ZnO, though changes over 0.2 eV within a host all had the right sign. Ten widths in GaN were within 11% on average, but their order was unreliable.", "cross_sections": "Missed badly. 30 of 44 got a value. The 16 that release under three times their relaxation energy were off by a median factor of 10, and by up to 10⁵. The other 14 were off by a median factor of about 6,000, and by up to 10¹⁰ or more, nearly all too low, as were all 7 at attractive centres.", "barriers": "Missed. The cross-sections' own had a value for only 11, which missed by 0.02 eV on average, or as much as their size. Of the 16 classical barriers on the curves, 8 were under 0.1 eV, and the rest were 0.12 to 2.3 eV. So a high barrier or a small cross-section here doesn't show that the real capture is slow."}, "known_error": "A random sample, of 69 levels of 25 defects, was repeated in HSE06 in a cell about twice as large, at one k-point. In gaps over 2 eV the levels moved by 0.3% of the gap on average, the relaxation energies by 1.5% of their mean and the barriers by 5% of theirs. In narrower gaps those were 1.3%, 7% and 27%, the last mostly in a few cases. Cross-sections typically moved under twofold, but at worst by over 10⁵ (in Ge). By the later, fuller set of those repeats, about one in nine distances between the minima, and one in seven Huang–Rhys factors, moved by 10% or more. Searching 26 crossings in all coordinates changed their barriers by about 20% of their mean, and lowered 5 by over 0.1 eV. In a small cell, VASP's HSE06 repeated 172 sums of the two relaxation energies to 0.3% of their mean in the wider gaps, and to 0.5% in the narrower. In one more it ended in another electronic state, and was 55% higher. A barrier that rests on an extended curve is rough. Searching 61 defects again, with three times the random moves, found a lower state at 7 of their 183 stable charges (4%).", "definitions": "Q is the mass-weighted distance along the straight line from the higher charge's minimum (x = 0) to the lower's (x = 1). A charge's relaxation energy is its energy at the other's structure above its own minimum. Its phonon energy is from the cell's curvature along Q about that minimum, and its Huang–Rhys factor counts the phonons in its relaxation. A barrier on the curves is the least classical energy at which the two states meet, with the carrier at its band's edge. Tunnelling or a crossing off the line can make a real activation energy far lower, and a repulsive centre's field adds to it. Marcus's is (released − λ)²/4λ, for the mean relaxation energy λ, where the two are within twofold. A capture is inverted if it releases more than the final charge's relaxation energy. Light's energies are vertical ones, between the level and that band's edge. They're given where they lie in the gap and both charges keep the carrier on the defect, and don't show that it glows. A width is at half height, for a Gaussian. It takes one vibration along the line for all those in the cell, and so is narrower than they would give wherever soft and stiff ones both take part. A cross-section is for direct capture by many phonons alone, into one final structure, and is the coefficient over √(3kT/m), with the density-of-states mass. It leaves out capture through excited or hydrogen-like states, other vibrations, Auger capture and light, so a real one can be far larger. The carrier is taken to be in its band, though many oxides trap holes by themselves. A host's atom between the sites, with an empty site beside it, has sometimes just swung aside by about 1 Å, with its bonds whole. A small v is a vacancy.", "notes_with_values_in_HSE06_unless_they_name_another_method": ["In this host HSE06 traps a hole with no defect, about 0.12 eV from its band's edge. So a defect binds one only by as much as its level is deeper than that.", "Some of these results are doubtful; see the notes after them."], "band_gap_eV": {"HSE06": 2.6, "DD-r²SCAN": 3.52, "HISS": 3.55, "r²SCAN": 1.67}, "level_above_valence_band_eV": {"HSE06": 2.52, "DD-r²SCAN": 3.1, "HISS": 3.12, "r²SCAN": 1.78}, "distance_between_the_minima_u½Å": {"HSE06": 2.91, "DD-r²SCAN": 2.91, "HISS": 2.99, "r²SCAN": 2.77}, "longest_move_of_an_atom_Å": {"HSE06": 0.14, "DD-r²SCAN": 0.14, "HISS": 0.14, "r²SCAN": 0.13}, "part_of_each_relaxation_energy_from_ions_beyond_the_cell_eV": 0.22, "states": [{"charge": 2, "net_spin_μB": 2, "structure_in_HSE06": "One N lies 0.88 Å from a 4-fold site of O, with 1 N at 1.28 Å, 3 In at 2.25 to 2.47 Å and 1 O at 2.84 Å. One N lies 0.88 Å from a 4-fold site of O, with 1 N at 1.28 Å, 3 In at 2.25 to 2.47 Å and 1 O at 2.84 Å. Those two atoms are 1.28 Å apart.", "relaxation_energy_eV": {"HSE06": 1.14, "DD-r²SCAN": 1.2, "HISS": 1.28, "r²SCAN": 1.02}, "phonon_energy_meV": {"HSE06": 31, "DD-r²SCAN": 32, "HISS": 32, "r²SCAN": 30}, "Huang_Rhys_factor": {"HSE06": 33.0, "DD-r²SCAN": 34.0, "HISS": 36.0, "r²SCAN": 29.0}}, {"charge": 1, "net_spin_μB": 1, "structure_in_HSE06": "One N lies 0.86 Å from a 4-fold site of O, with 1 N at 1.40 Å, 3 In at 2.22 to 2.30 Å and 1 O at 2.77 Å. One N lies 0.86 Å from a 4-fold site of O, with 1 N at 1.40 Å, 3 In at 2.22 to 2.30 Å and 1 O at 2.77 Å. Those two atoms are 1.40 Å apart.", "relaxation_is_a_rough_one_from_an_extended_curve_in": "HSE06, DD-r²SCAN, HISS and r²SCAN", "relaxation_energy_eV": {"HSE06": 1.13, "DD-r²SCAN": 1.16, "HISS": 1.24, "r²SCAN": 1.01}, "phonon_energy_meV": {"HSE06": 30, "DD-r²SCAN": 31, "HISS": 32, "r²SCAN": 30}, "Huang_Rhys_factor": {"HSE06": 33.0, "DD-r²SCAN": 33.0, "HISS": 36.0, "r²SCAN": 29.0}}], "electron_capture": {"reaction": "N_O–N_O(+2) + e⁻ → N_O–N_O(+1)", "centre": "attractive", "energy_released_eV": {"HSE06": 0.08, "DD-r²SCAN": 0.42, "HISS": 0.43, "r²SCAN": -0.11}, "barrier_rests_on_an_extended_curve_in": "HSE06 and r²SCAN", "Marcus's_barrier_eV": {"HSE06": 0.25, "DD-r²SCAN": 0.12, "HISS": 0.14, "r²SCAN": 0.31}, "absorbed_light_that_frees_the_carrier_eV": {"HSE06": 1.22, "DD-r²SCAN": 1.62, "HISS": 1.71, "r²SCAN": 0.91}, "doubts_on_the_cross_section": "An attractive centre often captures much faster through its hydrogen-like states.", "direct_multiphonon_cross_section_at_300_K_cm²": {"HSE06": 3.8e-18, "DD-r²SCAN": 6e-16, "HISS": 3.9e-16, "r²SCAN": 1.9e-19}, "its_range_among_the_hybrids_in_decades": 2.2, "in_HSE06": {"coupling_eV_per_u½Å": 0.025, "coupling_taken_at": "N_O–N_O(+1)", "Sommerfeld_factor_at_300_K": 14.0, "coefficient_at_300_K_cm³_per_s": 9.6e-11, "cross_section_cm²": {"150 K": 1.4e-20, "450 K": 3.4e-17}, "its_activation_energy_near_300_K_eV": 0.17}}, "hole_capture": {"reaction": "N_O–N_O(+1) + h⁺ → N_O–N_O(+2)", "centre": "repulsive", "energy_released_eV": {"HSE06": 2.52, "DD-r²SCAN": 3.1, "HISS": 3.12, "r²SCAN": 1.78}, "Marcus's_barrier_eV": {"HSE06": 0.42, "DD-r²SCAN": 0.78, "HISS": 0.68, "r²SCAN": 0.14}, "emitted_light_eV": {"HSE06": 1.38, "DD-r²SCAN": 1.9, "HISS": 1.84, "r²SCAN": 0.76}, "its_width_at_0_K_eV": {"HSE06": 0.48, "DD-r²SCAN": 0.5, "HISS": 0.51, "r²SCAN": 0.45}, "doubts_on_the_cross_section": "A point charge overstates the repulsion of so heavy or weakly screened a carrier.", "direct_multiphonon_cross_section_at_300_K_cm²": {"HSE06": "under 1e-24", "DD-r²SCAN": "under 1e-24", "HISS": "under 1e-24", "r²SCAN": 2.6e-24}, "in_HSE06": {"coupling_eV_per_u½Å": 0.0043, "coupling_taken_at": "N_O–N_O(+1)", "Sommerfeld_factor_at_300_K": 3.1e-06}}, "agreement_between_methods": {"the_level_lies": {"in the gap's upper half": "HSE06, DD-r²SCAN and HISS", "outside the gap": "r²SCAN"}, "the_lower_barrier_on_the_curves_is": {"the electron's": "HSE06, DD-r²SCAN and HISS", "the hole's": "r²SCAN"}, "the_electron's_capture_is": {"not inverted": "HSE06, DD-r²SCAN, HISS and r²SCAN"}, "the_hole's_capture_is": {"inverted": "HSE06, DD-r²SCAN, HISS and r²SCAN"}, "range_of_λ_among_the_hybrids_as_percent_of_its_mean": 10}, "atoms_in_HSE06": {"orbital_that_takes_the_carrier": "By Löwdin's projections at x = 0.5 and one k-point, which can make like atoms differ, it has 32% on N1 (mostly p), 32% on N2 (mostly p), 5% on In2 (mostly s) and 5% on In3 (mostly s), and 1% on the half of the atoms that is furthest from the defect.", "bonds_and_near_distances_that_change_most_Å_from_+2_to_+1": ["In4–N1 2.474 → 2.301", "In5–N2 2.474 → 2.301", "In2–N2 2.435 → 2.276", "In3–N1 2.435 → 2.277", "N1–N2 1.280 → 1.397", "In5–O3 2.151 → 2.209"], "columns": "atom | place at x = 0, in Å from the defect's middle | move to x = 1, in Å | moments at x = 0 and 1, in μB | Bader charges likewise", "nearest_atoms": ["N1 | 0.43 0.47 0.00 | 0.04 0.04 0.09 | 0.75 0.39 | -0.67 -0.89", "N2 | -0.43 -0.47 0.00 | -0.04 -0.04 0.09 | 0.75 0.39 | -0.67 -0.89", "In1 | 0.00 0.00 -2.15 | 0.00 0.00 0.14 | 0.07 0.05 | 1.92 1.91", "In2 | 0.06 -2.56 1.15 | 0.03 0.08 -0.06 | 0.06 0.01 | 1.95 1.92", "In3 | -0.06 2.56 1.15 | -0.03 -0.08 -0.06 | 0.06 0.01 | 1.95 1.92", "In4 | 2.59 0.27 1.18 | -0.08 0.01 -0.07 | 0.05 0.01 | 1.95 1.93", "In5 | -2.59 -0.27 1.18 | 0.08 -0.01 -0.07 | 0.05 0.01 | 1.95 1.93", "O1 | 1.34 1.55 2.46 | -0.02 0.01 0.05 | 0.03 0.02 | -1.30 -1.30", "O2 | -1.35 -1.55 2.46 | 0.02 -0.01 0.05 | 0.02 0.02 | -1.30 -1.30", "O3 | -4.12 -1.12 2.43 | 0.03 0.01 -0.02 | 0.00 0.00 | -1.31 -1.31"]}, "curves_in_HSE06": {"columns": "x | Q in u½Å | the cell's energy in eV above its own minimum, of N_O–N_O(+2) | of N_O–N_O(+1). Brackets mark a point that the curve leaves out, as one charge's electrons are changing their state there or before it, and a dash one that wasn't obtained.", "points": ["-3.40 | -9.88 | 9.857 | (10.062)", "-1.18 | -3.43 | 1.003 | (1.249)", "-0.78 | -2.27 | 0.607 | (0.857)", "-0.39 | -1.12 | 0.145 | (0.403)", "0.00 | 0.00 | 0.000 | (0.263)", "0.25 | 0.73 | 0.059 | (0.324)", "0.50 | 1.45 | 0.235 | 0.229", "0.75 | 2.18 | 0.523 | 0.058", "1.00 | 2.91 | 0.921 | 0.000", "1.39 | 4.04 | 1.753 | 0.146", "1.79 | 5.20 | 2.843 | 0.609", "2.18 | 6.35 | (4.126) | 1.410", "2.59 | 7.53 | (5.402) | 2.612"]}, "host_crystal": {"primitive_cell_Å": ["5.0785 5.0785 5.0785", "5.0785 -5.0785 -5.0785", "-5.0785 5.0785 -5.0785"], "supercell_matrix": [[-1, 1, 0], [-1, -1, -2], [-1, -2, -1]], "nearest_image_Å": 14.4, "means_over_directions_in_r²SCAN": {"optical_permittivity": 4.31, "static_permittivity": 10.5, "mean_longitudinal_optical_phonon_meV": 70}, "masses_of_one_band_and_valley_in_HSE06": {"electron": {"density_of_states": 0.22, "harmonic_mean": 0.22}, "hole": {"density_of_states": 5.0, "harmonic_mean": 4.4}}}, "notes_on_the_results": {"notes_with_values_in_HSE06_unless_they_name_another_method": ["When the lowest N_O–N_O(+2) was given an electron, a carrier stayed spread over the cell as it relaxed.", "In r²SCAN the level lies outside the gap, so one of the two charges would give up its carrier to a band.", "In r²SCAN the carrier changes its orbital on the defect between the minima. The curves keep to one orbital, so barriers beyond that change are less sure."]}, "run_times": ["HSE06 relaxation and search for lower electronic states in our DFT code, 4 runs (160 atoms): 24 to 43 s each on one H100.", "HSE06 in our DFT code: both charges' relaxations, the points of both curves, and the searches for lower electronic states (160 atoms): 262 s on one H100.", "HSE06 relaxation of the perfect supercell, and band edges in the primitive cell, in our DFT code (160 atoms): 18 s on one H200.", "HSE06 electron–phonon couplings with the band edges in our DFT code (160 atoms): 203 s on one H100.", "DD-r²SCAN in our DFT code: both charges' relaxations, the points of both curves, and the searches for lower electronic states (160 atoms): 362 s on one H100.", "DD-r²SCAN relaxation of the perfect supercell, and band edges in the primitive cell, in our DFT code (160 atoms): 17 s on one H100.", "HISS in our DFT code: both charges' relaxations, the points of both curves, and the searches for lower electronic states (160 atoms): 394 s on one H100.", "HISS relaxation of the perfect supercell, and band edges in the primitive cell, in our DFT code (160 atoms): 38 s on one H200.", "r²SCAN in our DFT code: both charges' relaxations, the points of both curves, and the searches for lower electronic states (160 atoms): 2,064 s on 32 vCPUs (AMD EPYC 9755).", "r²SCAN relaxation of the perfect supercell, and band edges in the primitive cell, in our DFT code (160 atoms): 28 s on 32 vCPUs (AMD EPYC)."]}